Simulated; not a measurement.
{"formula": "YAsO4", "space_group": "I4_1/amd", "property": "infrared spectrum", "method": {"name": "r²SCAN, from the harmonic vibrations at Γ and the Born charges", "program": "dft", "known_error": "In our tests of r²SCAN on 200 measured infrared and Raman lines of 41 crystals, half of the frequencies were within 1.6% and nine in ten within 7%, soft ones worst, but no intensity was compared with a measurement."}, "notes": ["By symmetry, the optical modes are 2A1g + 4B1g + B2g + 5Eg, seen in Raman spectra alone; 3A2u + 4Eu, seen in infrared spectra alone; and A1u + A2g + B1u + 2B2u, seen in neither.", "The lines are at their harmonic, transverse frequencies. Stability away from Γ wasn't calculated. Only some are described one by one, mostly the strongest. Intensities are areas, averaged over directions and for a mole of the formula as it's written. A relative one has the largest as 100, and is null where symmetry forbids the line. Brackets give the direction of the field that is absorbed. Only the main shares of the kinetic energy are given. A line with no motion named may still stretch bonds.", "The remaining notes are on the crystal's structure and ground state.", "The gap in r²SCAN is typically 20 to 30% too narrow, by our tests."], "values": {"infrared_active_lines": 7, "strongest_line_cm-1": 790, "its_intensity_km_per_mol": 1641, "total_intensity_km_per_mol": 4112, "highest_polar_longitudinal_frequency_cm-1": 936, "lines": [{"frequency_cm-1": 92, "symmetry": "B1u", "relative_intensity": null, "raman_active": false, "kinetic_energy": "O 100%", "motion": "turns AsO₄ groups"}, {"frequency_cm-1": 206, "symmetry": "Eu (⊥ c)", "relative_intensity": 28, "raman_active": false, "kinetic_energy": "Y 57%, O 26%, As 18%"}, {"frequency_cm-1": 263, "symmetry": "A2u (∥ c)", "relative_intensity": 34, "raman_active": false, "kinetic_energy": "Y 57%, O 34%", "motion": "stretches Y–O"}, {"frequency_cm-1": 331, "symmetry": "Eu (⊥ c)", "relative_intensity": 29, "raman_active": false, "kinetic_energy": "O 81%, As 19%", "motion": "bends AsO₄ groups"}, {"frequency_cm-1": 447, "symmetry": "A2u (∥ c)", "relative_intensity": 18, "raman_active": false, "kinetic_energy": "O 58%, As 38%", "motion": "bends AsO₄ groups"}, {"frequency_cm-1": 790, "symmetry": "Eu (⊥ c)", "relative_intensity": 100, "raman_active": false, "kinetic_energy": "O 82%, As 18%", "motion": "stretches As–O antisymmetrically"}, {"frequency_cm-1": 850, "symmetry": "A2u (∥ c)", "relative_intensity": 42, "raman_active": false, "kinetic_energy": "O 80%, As 20%", "motion": "stretches As–O antisymmetrically"}, {"frequency_cm-1": 887, "symmetry": "A1g", "relative_intensity": null, "raman_active": true, "kinetic_energy": "O 100%", "motion": "stretches As–O symmetrically"}], "all_absorbing_lines_cm-1": [206, 263, 303, 331, 447, 790, 850], "their_relative_intensities": [28, 34, 0, 29, 18, 100, 42]}, "structure": {"origin_choice": 2, "cell": {"a": 7.066, "c": 6.298}, "sites": [["Y", "4a", 0, 0.75, 0.125], ["As", "4b", 0, 0.25, 0.375], ["O", "16h", 0, 0.0686, 0.2009]], "relaxed_in": "r²SCAN", "starting_structure": "a calculated one from the Materials Project"}, "measured": ["The measured highest Raman-active phonon that isn't an LO mode is 888 cm⁻¹, by Raman scattering, on a powder (quoted by Errandonea et al., arXiv:1201.5249, 2012).", "A measured frequency includes anharmonicity, which a harmonic one leaves out, and a mode that the measurement doesn't see can lie higher."], "ground_state": {"method": "r²SCAN", "program": "dft", "energy_above_hull_meV_per_atom": 0, "magnetic_order": "none"}, "notes_on_the_results": {"notes": ["The Born charges, as means over directions and each element's atoms, are 4.02 for Y, 3.62 for As and −1.91 for O."]}, "run_times": {"this_property": ["r²SCAN DFPT Γ-point phonons, permittivity and Born charges with their ground state (12 atoms, 4×4×4 k-mesh, 4×4×4 k-mesh for the field's response in a reduced basis): 2.6 min on 16 vCPUs (AMD EPYC)."]}}